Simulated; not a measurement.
{"formula": "GeSi", "space_group": "F-43m", "property": "point defect", "of": {"defect": "Na on Si's site"}, "method": {"name": "r²SCAN supercell at one k-point, searched from several starting structures in PBEsol, corrected for its size, and set against HSE06's band edges, with the energies from a larger supercell of 256 atoms", "program": "VASP 6.6.1, with our DFT code for the band edges and the permittivity, and pydefect 0.10.1 for the correction", "known_error": "This sort of defect wasn't checked systematically, but donors' levels deeper than 0.1 eV were 0.4 eV from measured ones on average, and anion vacancies' 0.6 eV; formation energies were 0.5 eV off for Schottky and Frenkel pairs, nearly all in halides, and a like calculation of neutral oxygen vacancies was 0.8 eV off; those tests had no larger supercell. None of our checks against measurement used the larger supercell that is used here, or its k-point."}, "caution": "Some of these results are doubtful; see the notes after them.", "structure": {"cell": {"a": 5.545}, "sites": [["Ge", "4a", 0, 0, 0], ["Si", "4c", 0.25, 0.25, 0.25]], "relaxed_in": "r²SCAN", "starting_structure": "a calculated one from the Materials Project"}, "values": {"host_band_gap_eV": 1.1, "stable_charges": null, "transition_levels": [{"charges": "0/-1", "above_valence_band_eV": null, "below_conduction_band_eV": null}, {"charges": "-1/-2", "above_valence_band_eV": null, "below_conduction_band_eV": null}, {"charges": "-2/-3", "above_valence_band_eV": null, "below_conduction_band_eV": null}], "formation_energy_with_fermi_level_at_valence_band_top_eV": {"0": 3.49, "-1": null, "-2": 5.0, "-3": 6.0}, "formation_energy_with_fermi_level_in_mid_gap_eV": null, "growth_for_these_energies": {"favours_the_defect": "most", "chemical_potentials_from_elements_at_0_K_eV": {"Na": -0.42, "Si": 0.0}, "in_equilibrium_with": ["the phases into which the crystal would decompose, in its place", "elemental Ge", "elemental Si", "solid NaGe from the Materials Project"]}, "unpaired_electrons": {"0": null, "-1": null, "-2": 1, "-3": 0}}, "ground_state": {"method": "r²SCAN", "program": "our DFT code", "energy_above_hull_meV_per_atom": 13, "magnetic_order": "none"}, "notes_on_the_results": {"notes": ["Charges from +1 to −3 were calculated, in a supercell of 54 atoms whose images lie 11.8 Å apart. There, at one mean-value k-point, away from Γ, VASP relaxed 16 defect structures with PBEsol, and then, with r²SCAN, the best at each charge that the defect held. A relaxation stops, often at its first step in the second functional, once it is predicted to gain under 4 meV more in the first or 8 meV in the second, and that gain is counted. One that runs out of steps may have up to 50 meV left. The size correction (after Kumagai and Oba) uses a static permittivity of 13.0.", "Aligned by the mean electrostatic potential, HSE06's valence-band top lies 0.20 eV below r²SCAN's, and its conduction-band bottom 0.13 eV above r²SCAN's, whose gap is 0.78 eV with the supercell's settings. Unless it is said below, a deep level stays put while those edges move, so its depth changes by that edge's shift.", "With r²SCAN, VASP also relaxed the states that come within 1 eV of being stable in a larger supercell, of 256 atoms whose images lie 19.2 Å apart, and corrected them likewise. That changed their energies by +0.74 eV at +1, +0.41 eV at 0, +0.14 eV at −2 and −0.07 eV at −3. That cell is body-centred cubic, and its one k-point, the zone's corner P, at (¼, ¼, ¼), keeps the whole symmetry of a tetrahedral site. The first cell's k-point doesn't, and so it splits degenerate levels, and can lower a defect's energy and distort it falsely. So a distortion that is described here may be partly or wholly false. The results include those changes, while the structures and the energy of any state that wasn't run there are the first cell's. Counting from the valence-band top, the first cell alone gave (+1/0) at 0.33 eV; (0/−1) at 0.71 eV; (−1/−2) at 1.08 eV. Not all of that is settled. A still larger cell might move (+1/0), (0/−1), (−1/−2), (−2/−3) and the formation energy by up to as much again, either way.", "Not every state passed its checks in the larger supercell: at a charge of −1, a filled level lies too near an empty one there to be sure that it holds its electrons. So that cell gives no settled energy at a charge of −1. Any figure for that charge is only rough, and takes its change from the nearest states that passed, as +0.28 eV at −1. That leaves the list of stable charges, the formation energy in mid-gap and the levels (0/−1), (−1/−2) and (−2/−3) unsettled.", "The structure changes from the first supercell to the larger, by about 0.5 Å at a charge of +1 and 0.9 Å at a charge of 0. So the energy at such a charge is that of the new form, while any structure that is described for it is the first cell's, which a larger crystal may not have.", "Only one spin was run at each charge in the larger supercell. At a charge of +1, 0 and −1, a state with more unpaired electrons may lie as low there or lower, and would then move any level beside that charge. In the larger supercell, at a charge of +1, a filled and an empty orbital of the same spin lie within 0.13 eV, and the atoms may have stopped short of a distortion that would split them further. So the energy at a charge of +1 turns on that, and isn't settled. So near a band edge, and at so high a charge, (−1/−2) and (−2/−3) may not lie in the gap at all, given the error of the correction for the cell's size. In the larger supercell the last filled orbital at a charge of +1 is the defect's own, and lies in the gap, so a charge of +2 may well be stable too. That leaves the list of stable charges and the levels (+1/0), (−1/−2) and (−2/−3) unsettled.", "At a charge of −3, it has 4 Ge at 2.64 to 2.74 Å and 3 Si at 3.10 to 3.17 Å, where Si had 4 Ge at 2.40 Å, and lies 1.2 Å off the site, and one Ge atom has moved 1.4 Å away from the defect's site. At a charge of −2, with one unpaired electron and 43% of the atoms' spin on two Ge, it has 4 Ge at 2.65 to 2.78 Å and 2 Si at 3.10 to 3.14 Å, where Si had 4 Ge at 2.40 Å, and lies 1.1 Å off the site, and one Ge atom has moved 1.3 Å away from the defect's site. At a charge of −1, it has 4 Ge at 2.65 to 2.93 Å and 1 Si at 3.03 Å, where Si had 4 Ge at 2.40 Å, and lies 1.2 Å off the site, and one Ge atom has moved 1.0 Å away from the defect's site, and two Ge have formed a bond of 2.86 Å. At a charge of 0, with one unpaired electron and 57% of the atoms' spin on three Ge, it has 4 Ge at 2.63 to 2.88 Å, where Si had 4 Ge at 2.40 Å, and lies 1.1 Å off the site. At a charge of +1, it has 4 Ge at 2.65 to 2.94 Å and 2 Si at 3.22 Å, where Si had 4 Ge at 2.40 Å, and lies 1.0 Å off the site.", "These energies put the crystal 13 meV per atom above its competing phases of other formulas, which is within the functional's error, so it is taken as level with them, which narrows the chemical potentials' range or fixes them.", "No figures are given for its capture of a hole at a charge of −1, since the atoms' relaxation between the two charges was calculated only in the first supercell, whose k-point can distort them falsely.", "This method gives each carrier all of its band edge's move from r²SCAN to HSE06, or none of it, though a carrier may really take a part. Carriers that several atoms near the defect share, or that spread widely only in the larger supercell, are given none, which may leave the calculated state too low at a charge of +1 and 0. So the energy at a charge of +1 turns on that, and isn't settled. That leaves the same results unsettled.", "The energy at a charge of +1 turns on whether one of its orbitals shifts with a band edge from r²SCAN to HSE06, so neither that nor its levels are settled. Whether a charge more positive than 0 is stable isn't known, since that turns on an energy that this method can't give.", "These numbers aren't settled, and are only for information. The charges that came out stable are +1, 0, −1, −2 and −3. With the Fermi level at the valence-band top, the formation energy came out at 3.48 eV at a charge of +1 and 4.06 eV at −1. Counted from the valence-band top, the runs put the level (+1/0) at 0.01 eV, the level (0/−1) at 0.57 eV, the level (−1/−2) at 0.94 eV and the level (−2/−3) at 1.00 eV. In mid-gap the formation energy came out at 3.49 eV.", "Each charge's spin was chosen at a k-point that splits degenerate levels, and in PBEsol unless another came close there, so a higher one may be the true one. This Na has no valence electron left to give once the defect's charge is −3, so at −1 and +1 the further holes are on the host's atoms. At a charge of +1 the larger supercell changed the energy by far more than is usual, which may come from the first cell's k-point or from a change of structure, so the energies and levels there are less sure. Only the nearest neighbours are listed, so longer bonds may be left out.", "Another form of this crystal is 5 meV per atom lower, so this one may be unstable to a distortion that this supercell can't hold.", "The remaining notes are on the crystal's structure and ground state.", "At its size, the gap in r²SCAN is typically 20 to 40% too narrow, by our tests, and can be under half the real one."]}, "run_times": {"this_property": ["Our DFT code, r²SCAN single point (2 atoms, 6×6×6 k-mesh): 2 s on 4 vCPUs (AMD EPYC 9R05).", "Our DFT code, HSE06 single point with band energies (2 atoms, 7×7×7 k-mesh, bands at 3 k-points): 6 s on 16 vCPUs (AMD EPYC).", "Our DFT code, r²SCAN single point with band energies (2 atoms, 432 k-points, bands at 4 k-points): 3 s on 4 vCPUs (Intel Xeon 6975P-C).", "Our DFT code, r²SCAN DFPT Γ-point phonons, permittivity and Born charges with their ground state (2 atoms, 7×7×7 k-mesh, 10×10×10 k-mesh for the density and further k-points of its own for the field's response): 12 s on 4 vCPUs (Intel Xeon 6975P-C).", "pydefect, finite-size charge corrections, 22 runs: 1 to 4 s each on 4 vCPUs (AMD EPYC), summing to 57 s.", "Its runs, timed or not, include those on the perfect crystal, and any on an element, but not those behind its hull of competing phases."]}}